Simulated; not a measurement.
{"formula": "BaMgIn", "space_group": "C2/m", "property": "orbital make-up of the electronic states", "method": {"name": "r²SCAN, with Löwdin's projections of the states", "program": "our DFT code", "known_error": "In our tests on 61 crystals, our DFT code and VASP agreed within 0.05 eV on a centre and 1 point on a share nine times in ten, but another choice of orbitals often changes a share by 10 to 60% of itself, and typically moves a centre by 0.1 eV, or by 0.3 for an early metal's d and 0.7 for a metal's p."}, "notes": ["Our DFT code projects the states on free atoms' orbitals, made orthogonal by Löwdin's method, and our own script averages over energy, so counts and shares are approximate.", "A shell's centre is the mean energy of the middle 80% of its filled states, over all its element's atoms, and its marks are the means around their 10% and 90% points. Its count includes its share of the bonds, so a formally empty shell has one too.", "Energies are from the Fermi level, and states are counted down to −17 eV. A shell may have gaps between its marks, so its centre is a mean and needn't be a level. Weight in a distant band can pull a mark far out, and the centre too.", "Densities of states are of both spins, and are converged to about 5%, except beside narrow peaks and in dips. Those at the Fermi level are averaged over about 0.1 eV, so beside a steep edge they take in its tail.", "The rest of the states lies in shells that aren't named, such as most elements' outer s, or in no orbital, as between the atoms. Most metals' empty p shells aren't projected on, so their neighbours' counts and shares take in part of that weight.", "The empty d shell of Ba is projected on for the shares, and not for the counts.", "The d shell of Ba is wide enough to take in part of the neighbours' states, so its weight at the Fermi level can be too high.", "These states are calculated without spin–orbit coupling, which would split Ba 5p and In 5p."], "caution": "The crystal's structure or ground state is in some doubt; see the notes after the results.", "structure": {"cell": {"a": 12.302, "b": 5.306, "c": 8.702, "beta": 134.36}, "sites": [["Ba", "4i", 0.0503, 0, 0.3018], ["Mg", "4i", 0.3277, 0, 0.2473], ["In", "4i", 0.3408, 0, 0.8955]], "relaxed_in": "r²SCAN", "starting_structure": "a calculated one from the Alexandria database"}, "values": {"filled_shells": {"Ba 5p": {"electrons_per_atom": 6.0, "centre_eV": -14.03, "lower_mark_eV": -14.3, "upper_mark_eV": -13.9}, "In 5s": {"electrons_per_atom": 1.5, "centre_eV": -5.25, "lower_mark_eV": -6.5, "upper_mark_eV": -2.4}, "In 5p": {"electrons_per_atom": 3.2, "centre_eV": -1.38, "lower_mark_eV": -4.4, "upper_mark_eV": -0.2}}, "states_at_the_fermi_level_per_eV_per_atom": 0.81, "mean_states_per_eV_per_atom_in_ranges_from_the_fermi_level": {"−1.5 to 0 eV": 0.67, "−0.3 to 0 eV": 0.82, "0 to 0.3 eV": 0.66, "0 to 1.5 eV": 0.57}, "shares_at_the_fermi_level_percent": {"In 5p": 43, "Ba 5d": 40, "In 5s": 2, "the rest": 15}, "states_at_the_fermi_level_per_eV_per_atom_of_its_element": {"Ba 5d": 0.97, "In 5s": 0.037, "In 5p": 1.05}}, "ground_state": {"method": "r²SCAN", "program": "our DFT code", "energy_above_hull_meV_per_atom": 43, "magnetic_order": "none"}, "notes_on_the_results": {"notes": ["Within 1.5 eV of the Fermi level the density of states, per eV and atom and averaged over about 0.1 eV, is highest (0.97) at −0.70 eV. It stays above half of that from −1.23 to +0.28 eV. Within 1.5 eV of the Fermi level it is lowest (0.21) at +0.70 eV.", "The remaining notes are on the crystal's structure and ground state.", "The crystal lies 43 meV per atom above another structure of this formula, one from Alexandria in space group P4/nmm."]}, "run_times": {"this_property": ["Our DFT code, r²SCAN single point with density of states, 2 runs (6 atoms, 8×8×8 k-mesh, 15×15×15 k-mesh for the density of states): 58 to 59 s each on 16 vCPUs (Intel Xeon).", "Of these, the runs added for the analysis of the shells (methods run: r²SCAN) used 15 vCPU-minutes.", "Of these, the runs added for the analysis of the Fermi level (methods run: r²SCAN) used 16 vCPU-minutes.", "A calculation may also rest on runs that weren't added for it."]}}